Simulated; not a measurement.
{"formula": "Ca3Ga2P4", "space_group": "C2/c", "property": "point defect", "of": {"defect": "C on P's site", "site": ["P", "8f", 0.1539, 0.088, 0.9382]}, "method": {"name": "r²SCAN supercell at one k-point, searched from several starting structures in PBEsol, corrected for its size, and set against HSE06's band edges", "program": "VASP 6.6.1, with our DFT code for the band edges and the permittivity, and pydefect 0.10.1 for the correction", "known_error": "Twenty-four acceptors' levels were 0.26 eV from measured ones on average, and mostly too deep; formation energies were 0.5 eV off for Schottky and Frenkel pairs, nearly all in halides, and a like calculation of neutral oxygen vacancies was 0.8 eV off."}, "notes": ["The remaining notes are on the crystal's structure and ground state.", "The gap in r²SCAN is typically 20 to 30% too narrow, by our tests."], "caution": "Some of these results are doubtful; see the notes after them.", "structure": {"cell": {"a": 12.619, "b": 9.851, "c": 6.454, "beta": 91.02}, "sites": [["Ca", "4e", 0, 0.1004, 0.25], ["Ca", "8f", 0.1215, 0.3728, 0.9759], ["Ga", "8f", 0.2026, 0.1213, 0.5918], ["P", "8f", 0.1141, 0.3279, 0.4785], ["P", "8f", 0.1539, 0.088, 0.9382]], "relaxed_in": "r²SCAN", "starting_structure": "a calculated one from the Materials Project"}, "values": {"host_band_gap_eV": 1.69, "stable_charges": [0, -1], "transition_levels": [{"charges": "0/-1", "above_valence_band_eV": 0.02, "below_conduction_band_eV": 1.66}], "formation_energy_with_fermi_level_at_valence_band_top_eV": {"+1": 3.52, "0": 2.79, "-1": 2.81}, "formation_energy_with_fermi_level_in_mid_gap_eV": 1.97, "growth_for_these_energies": {"favours_the_defect": "most", "chemical_potentials_from_elements_at_0_K_eV": {"C": 0.0, "P": -0.77}, "in_equilibrium_with": ["elemental C", "solid Ca₃GaP₃ (structure by analogy)", "solid CaGa₂P₂ from the Materials Project"]}, "unpaired_electrons": {"0": 1, "-1": 0}}, "ground_state": {"method": "r²SCAN", "program": "our DFT code", "energy_above_hull_meV_per_atom": 0, "magnetic_order": "none"}, "notes_on_the_results": {"notes": ["Charges from +1 to −1 were calculated, in a supercell of 54 atoms whose images lie 9.9 Å apart. There, at one mean-value k-point, away from Γ, VASP relaxed seven defect structures with PBEsol, and then, with r²SCAN, the best at each charge that the defect held. A relaxation stops, often at its first step in the second functional, once it is predicted to gain under 4 meV more in the first or 8 meV in the second, and that gain is counted. One that runs out of steps may have up to 50 meV left. The size correction (after Kumagai and Oba) uses a static permittivity of 15 to 24 by axis. Of two sites it is on the one that is lowest at a charge of −1, by 0.75 eV in PBEsol. Its other charges were started only there, and on another site its levels may differ.", "Aligned by the mean electrostatic potential, HSE06's valence-band top lies 0.22 eV below r²SCAN's, and its conduction-band bottom 0.15 eV above r²SCAN's, whose gap is 1.31 eV with the supercell's settings. Unless it is said below, a deep level stays put while those edges move, so its depth changes by that edge's shift.", "At a charge of −1, it has 2 Ga at 2.01 Å and 4 Ca at 2.58 to 2.80 Å, where P had 2 Ga at 2.36 Å and 4 Ca at 2.82 to 2.93 Å. At a charge of 0, with one unpaired electron and 56% of the atoms' spin on one C, it has 2 Ga at 2.04 Å and 4 Ca at 2.71 to 2.87 Å, where P had 2 Ga at 2.36 Å and 4 Ca at 2.82 to 2.93 Å.", "At a charge of +1, where it isn't stable, the last carriers may be the band's own, which only so small a cell holds near the defect. Only the nearest neighbours are listed, so longer bonds may be left out."]}, "run_times": {"this_property": ["Our DFT code, r²SCAN single point (18 atoms, 24 k-points): 9 s on 4 vCPUs (AMD EPYC).", "Our DFT code, HSE06 single point with band energies (18 atoms, 50 k-points, bands at 3 k-points): 3.1 min on 32 vCPUs (AMD EPYC).", "Our DFT code, r²SCAN single point with band energies (18 atoms, 50 k-points, bands at 4 k-points): 15 s on 4 vCPUs (AMD EPYC).", "Our DFT code, r²SCAN DFPT Γ-point phonons, permittivity and Born charges with their ground state (18 atoms, 72 k-points, further k-points of its own for the field's response): 3.2 min on 16 vCPUs (AMD EPYC).", "pydefect, finite-size charge corrections, 8 runs: 2 s each on 4 vCPUs (Intel Xeon), summing to 16 s.", "Its runs, timed or not, include those on the perfect crystal, and any on an element, but not those behind its hull of competing phases."]}}